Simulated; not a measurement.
{"defect": "F in place of O", "place": "1.4 Å from the electrode's outer plane at interface 2", "stack": "orthorhombic Hf₀.₅Zr₀.₅O₂ between TiN(111) electrodes", "series": ["F in place of O, in a stack of orthorhombic Hf₀.₅Zr₀.₅O₂ between TiN(111) electrodes, by its depth", "Impurities in place of O at interface 2, in a stack of orthorhombic Hf₀.₅Zr₀.₅O₂ between TiN(111) electrodes, by the element", "F in place of O at the interface, for orthorhombic Hf₀.₅Zr₀.₅O₂ between electrodes, by the electrode"], "model": "The clean cell has 356 atoms and an area of 160 Å², with sides of 15.2 and 10.5 Å. It repeats the electrode and the oxide with no vacuum, so it's a shorted capacitor with two interfaces, whose outer planes of metal are 17.9 Å apart. The electrode is 7 atomic planes of rock-salt TiN(111), ending in Ti. It's strained by +1.6% and +1.3% in the plane, to fit the oxide, which has r²SCAN's lattice. The oxide has its exact formula, with no further oxygen for the electrode. Its interior is polarised across the layers, from interface 2 towards interface 1, and its planes of Hf and Zr alternate. From interface 1 to 2, its planes of 12 cations have 12, 24, 24, 24, 24, 24 and 12 O atoms before, between and after them. The learned potential PET-MAD annealed its faces from 2200 K, with springs that kept the electrode whole and the layers from mixing. r²SCAN took the lowest of 3 such stacks, tried 28 local disturbances on it (none of the last round lowered it by over 0.06 eV), and relaxed its atoms and period. It is one model, and a real interface has many structures.", "method": "Plane-wave PAW DFT, with waves that fade out about a cutoff of 510 eV and end at 561, a shifted 2×2×1 k-mesh and 0.2 eV of Gaussian smearing, extrapolated to none. The meta-GGA r²SCAN relaxed all the atoms. The screened hybrid HSE06, the meta-GGA LAK and the GGA PBEsol are single points on its structures. Each functional's last run had a search for lower electronic states, and a free spin unless a note says otherwise. A hybrid gives the oxide the widest gap of these, and is the least suited to the metal. The learned potential PET-MAD relaxed 11 starts at this site. r²SCAN relaxed 2 of the resulting forms. Before r²SCAN's lowest form was chosen, another learned potential relaxed 64 distortions of the best so far, and r²SCAN relaxed 3 of the new forms that it gave. The lattice is the clean stack's. Every formation energy includes r²SCAN's step to a 4×4×1 mesh, which is +0.00 eV. The oxide's band edges are its bulk's in the same functional, lined up by the potential at its inner atoms. The cell is neutral, so any charge on the defect comes from the electrodes, whose Fermi level sets it. Every value is for this cell's 6.3 × 10¹³ defects per cm², with no correction to a lone defect. Inside the oxide that density favours smaller charges, lowers a positive defect's levels and raises a negative one's. No value has vibrations or temperature.", "known_errors": "Against 10 measured barriers for electrons, in stacks with stoichiometric interfaces, HSE06 was 1.34 eV off on average (42% of their size), mostly too low. That failed our check, as it did no better between like cases than predicting no change. Against 8 measured barriers for electrons, in stacks with oxidised interfaces, HSE06 was 0.80 eV off on average (25% of their size), mostly too low. That failed our check, as it did no better between like cases than predicting no change. A defect's shift of the barrier had the measured sign in 9 of 9 cases in HSE06, as a median over sites, though 7 of those medians were under 0.1 eV. No formation energy or size of a shift was checked. Where this model's barriers differ from a real gate's, a defect inside the oxide can take another charge there, and its energy differs by about its charge times that. In r²SCAN, doubling the cell's area (at one k-point) lowered the formation energies of charged defects inside the oxide by 0.07 to 0.21 eV in HfO₂ (four cases, averaging 3.5% of their mean size) and by 0.4 to 0.5 eV in SiO₂ (three, 23%). It moved two in amorphous Al₂O₃ by −0.1 and +0.7 eV, the second of which had rebuilt the small cell's glass, and two at an interface by up to 0.06 eV. A harder search, from other random starts, agreed within 0.02 eV in 22 of 23 sampled cases, and lowered one O vacancy in a glass by 1.4 eV (23%). Both used only PET-MAD. Further starts from another learned potential lowered 5 of 50 cases by over 0.1 eV, by a median of 0.4 eV (19%) and up to 4.8, and the method says whether this case had those. No search annealed, so a lower form can still be missed, above all in a glass.", "notes": ["In HSE06, LAK, r²SCAN and PBEsol the oxide's inner atoms hold a little charge at the Fermi level, in the tails of the electrode's states or in states of their own.", "With a free spin HSE06 makes a false magnet of this electrode (0.10 μB on its average atom), so its values here have no spin.", "In LAK the spins of far atoms differ from the clean stack's, which adds noise to that energy."], "conventions": "A formation energy exchanges atoms with F₂ molecules and O₂ molecules. Edges and peaks count from the Fermi level, and the near atoms' places from the defect, with z rising through the oxide from interface 1 to 2. The barrier runs from the Fermi level to the oxide's conduction edge. The bands' shift fades towards a far electrode because the two are shorted. The barrier's shift follows that of the bands back to the nearer interface, and a positive one raises the electrode's effective work function. A peak is one in the density of Kohn–Sham states on the oxide's atoms near the defect, between −5 and +2.8 eV, and isn't a charge transition level. An orbital of both spins that lay wholly on those atoms would count as two states.", "the_site_in_the_clean_stack_in_r²SCAN": [{"atom": "O355", "bonds_angstrom": ["Ti 2.08", "Hf 2.16", "Ti 2.19", "Ti 2.33", "Hf 2.43"], "bader_charge": -1.45}], "electron_barrier_of_the_clean_interface_eV": {"HSE06": 0.77, "LAK": 0.54, "r²SCAN": 0.55, "PBEsol": 0.43}, "agreement_of_the_functionals": {"formation_energy": "the same sign in all, with a spread of 0.30 eV, or 29% of its mean size", "shift_of_the_barrier": "within 0.02 eV of zero in all, with a spread of 0.01 eV"}, "relaxed_structure": {"r²SCAN": {"bonds_angstrom": {"F357": {"Ti5": 2.16, "Ti1": 2.24, "Hf343": 2.35, "Hf341": 2.36}}, "largest_move_of_a_host_atom_angstrom": {"within 5 Å": 0.16, "beyond": 0.11}, "near_atoms_angstrom": {"F357": [0.0, 0.0, 0.0], "Ti5": [1.45, 0.42, 1.54], "Ti1": [-1.72, 0.44, 1.36], "Hf343": [1.61, 0.98, -1.4], "Hf341": [-1.01, -1.65, -1.36], "O329": [0.63, -0.72, -2.18], "O345": [1.42, 2.12, 0.27], "O352": [-1.71, 2.14, 0.04], "Ti4": [-0.18, -2.36, 1.44], "N23": [-0.16, 1.24, 2.54], "O347": [2.82, -0.42, 0.06], "O330": [0.05, 2.01, -2.18], "O319": [-1.95, -0.05, -2.42], "N26": [1.33, -1.39, 2.53], "N22": [-1.65, -1.38, 2.5], "Ti2": [-0.14, 2.97, 1.46], "O346": [1.4, -3.13, 0.26]}}}, "other_minima_without_the_electronic_search": {"r²SCAN": [{"eV_higher": 0.05, "bonded_to": "two Hf and two Ti", "spin_in_the_oxide_muB": 0.3}, {"eV_higher": 0.31, "bonded_to": "three Hf and one Ti", "spin_in_the_oxide_muB": 0.3}, {"eV_higher": 0.47, "bonded_to": "two Hf and one Ti", "spin_in_the_oxide_muB": 0.2}]}, "electrons": {"HSE06": {"oxide_edges_nearest_the_defect_in_the_clean_stack_eV": {"valence": -4.8, "conduction": 0.77}, "those_edges_as_the_layer_of_defects_shifts_them_eV": {"valence": -4.79, "conduction": 0.77}, "peaks_that_it_adds_in_that_gap": "none found", "bader_electrons_gained_by_the_electrode": 0.3, "bader_charges": {"F357": -0.88, "Ti5": 1.78, "Ti1": 1.36, "Hf343": 2.74, "Hf341": 2.32}, "their_changes_from_the_clean_stack": {"Ti5": 0.25, "Ti1": -0.23, "Hf343": 0.15, "Hf341": 0.0}, "shift_of_the_oxide's_bands_eV_by_distance_from_that_interface": {"4 Å": 0.0, "6 Å": 0.0, "9 Å": 0.0, "11 Å": 0.0, "14 Å": 0.0}}, "LAK": {"oxide_edges_nearest_the_defect_in_the_clean_stack_eV": {"valence": -4.04, "conduction": 0.54}, "those_edges_as_the_layer_of_defects_shifts_them_eV": {"valence": -4.04, "conduction": 0.54}, "peaks_that_it_adds_in_that_gap": "none found", "bader_electrons_gained_by_the_electrode": 0.35, "bader_charges": {"F357": -0.87, "Ti5": 1.81, "Ti1": 1.31, "Hf343": 2.74, "Hf341": 2.31}, "their_changes_from_the_clean_stack": {"Ti5": 0.24, "Ti1": -0.3, "Hf343": 0.15, "Hf341": 0.04}, "spin_on_the_near_atoms_muB": 0.76, "shift_of_the_oxide's_bands_eV_by_distance_from_that_interface": {"4 Å": -0.01, "6 Å": 0.0, "9 Å": 0.0, "11 Å": 0.0, "14 Å": 0.0}}, "r²SCAN": {"oxide_edges_nearest_the_defect_in_the_clean_stack_eV": {"valence": -3.9, "conduction": 0.55}, "those_edges_as_the_layer_of_defects_shifts_them_eV": {"valence": -3.91, "conduction": 0.55}, "peaks_that_it_adds_in_that_gap": "none found", "bader_electrons_gained_by_the_electrode": 0.32, "bader_charges": {"F357": -0.86, "Ti5": 1.75, "Ti1": 1.32, "Hf343": 2.69, "Hf341": 2.27}, "their_changes_from_the_clean_stack": {"Ti5": 0.24, "Ti1": -0.24, "Hf343": 0.15, "Hf341": 0.01}, "spin_on_the_near_atoms_muB": 0.66, "shift_of_the_oxide's_bands_eV_by_distance_from_that_interface": {"4 Å": 0.0, "6 Å": 0.0, "9 Å": 0.0, "11 Å": 0.0, "14 Å": 0.0}}, "PBEsol": {"oxide_edges_nearest_the_defect_in_the_clean_stack_eV": {"valence": -3.45, "conduction": 0.43}, "those_edges_as_the_layer_of_defects_shifts_them_eV": {"valence": -3.45, "conduction": 0.42}, "peaks_that_it_adds_in_that_gap": "none found", "bader_electrons_gained_by_the_electrode": 0.26, "bader_charges": {"F357": -0.84, "Ti5": 1.66, "Ti1": 1.3, "Hf343": 2.57, "Hf341": 2.19}, "their_changes_from_the_clean_stack": {"Ti5": 0.22, "Ti1": -0.17, "Hf343": 0.15, "Hf341": 0.0}, "spin_on_the_near_atoms_muB": 0.0, "shift_of_the_oxide's_bands_eV_by_distance_from_that_interface": {"4 Å": 0.0, "6 Å": 0.0, "9 Å": 0.0, "11 Å": 0.0, "14 Å": 0.0}}}, "run_times": ["search of the defect's forms with the learned potential PET-MAD (356 atoms): 201 s on 16 vCPUs (AMD EPYC).", "relaxation with r²SCAN (356 atoms): 15 s on one H200.", "single point with r²SCAN (356 atoms): 3,447 s on 32 vCPUs (AMD EPYC).", "relaxation with r²SCAN, 2 runs (356 atoms): 1,762 to 4,387 s each on 32 vCPUs (AMD EPYC, AMD EPYC 9755).", "relaxations with a learned potential, and not DFT (356 atoms): 12 s on one shared H100.", "relaxation with r²SCAN, 3 runs (356 atoms): 76 to 89 s each on one H100.", "single point with r²SCAN, 2 runs (356 atoms): 109 to 140 s each on one H100.", "single point with r²SCAN (356 atoms): 243 s on one H200.", "single point with HSE06, 2 runs (356 atoms): 126 to 2,699 s each on one H200.", "single point with HSE06 (356 atoms): 150 s on one H100.", "single point with LAK (356 atoms): 6,548 s on 32 vCPUs (AMD EPYC).", "single point with LAK (356 atoms): 236 s on one H100.", "single point with PBEsol (356 atoms): 561 s on 32 vCPUs (AMD EPYC).", "single point with PBEsol (356 atoms): 61 s on one H100."]}